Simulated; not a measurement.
{"formula": "Yb", "space_group": "Fm-3m", "property": "relaxed structure and ground state", "method": {"name": "revPBE+D3", "program": "dft", "in_general": "The crystal is relaxed with density functional theory in a plane-wave PAW code, using revPBE+D3, with spin. That is revPBE, a GGA functional, with the D3(BJ) correction for dispersion forces. DFT starts from a learned potential's guess (PET-MAD or PET-OMat) where that lies near the starting structure, and from the starting structure too where the guess goes far. A few collinear magnetic orders are tried wherever a moment survives, and the relaxation keeps the starting symmetry unless such an order lowers it. All this is at 0 K, for perfectly ordered crystals, without zero-point energy, spin–orbit coupling or a Hubbard U."}, "notes": ["Yb's 4f electrons are in the valence. Functionals often place such levels poorly, and we haven't tested revPBE+D3 on them."], "structure": {"cell": {"a": 5.094}, "sites": [["Yb", "4a", 0, 0, 0]], "relaxed_in": "revPBE+D3", "starting_structure": "a measured one from the Crystallography Open Database", "before_relaxation": {"space_group": "Fm-3m", "cell": {"a": 5.486}, "sites": [["Yb", "4a", 0, 0, 0]]}}, "values": {"volume_Å3_per_atom": 33.06, "density_g_per_cm3": 8.69, "formation_energy_eV_per_atom": 0.0, "band_gap_eV": 0.0, "magnetic_order": "none"}, "measured": ["Measured at an unlisted temperature: a = 5.486 Å (Spedding et al., Acta Crystallographica, 1956; COD 9010997). The relaxed volume is 19.9% smaller."], "notes_on_the_results": {"notes": ["Relaxed Yb: space group Fm-3m, 1 atom in the primitive cell, 33.06 Å³ per atom, 8.69 g/cm³", "Neighbours: Yb has 12 Yb at 3.60 Å [cuboctahedron].", "Formation energy: 0.000 eV per atom, from fcc Yb (space group Fm-3m).", "Magnetism: no moments. No lower state came from starting with parallel spins.", "Band gap (revPBE+D3): none, so it is a metal. The density of states at the Fermi level, averaged over about 0.1 eV, is 0.83 per eV per atom."]}, "run_times": {"this_calculation": ["revPBE+D3 single point, 3 runs (1 atom): from 1 s (12×12×12 k-mesh, light settings) to 4 s (12×12×12 k-mesh, spin-polarised, light settings) on 4 vCPUs (AMD EPYC), summing to 8 s.", "revPBE+D3 relaxation, 3 runs (1 atom): from 6 s (14×14×14 k-mesh, 4 steps) to 10 s (2,000 k-points, 9 steps) on 4 vCPUs (AMD EPYC), summing to 23 s.", "revPBE+D3 single point with band energies (1 atom, 11×11×11 k-mesh, bands at 199 k-points): 2 s on 4 vCPUs (AMD EPYC).", "s-dftd3, D3 dispersion energies at several volumes (1 atom): 1 s on 4 vCPUs (AMD EPYC).", "Together these used 2.3 vCPU-minutes."]}}